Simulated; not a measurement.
{"formula": "InP", "space_group": "F-43m", "property": "point defect", "of": {"defect": "In vacancy"}, "method": {"name": "r²SCAN+rVV10 supercell at one k-point, searched from several starting structures in PBEsol, corrected for its size, and set against HSE06's band edges, with the energies of the states that are stable or nearly so from a larger supercell of 128 atoms", "program": "VASP 6.6.1, with our DFT code for the band edges and the permittivity, and pydefect 0.10.1 for the correction", "known_error": "This sort of defect wasn't checked systematically, but donors' levels deeper than 0.1 eV were 0.4 eV from measured ones on average, and anion vacancies' 0.6 eV; formation energies were 0.5 eV off for Schottky and Frenkel pairs, nearly all in halides, and a like calculation of neutral oxygen vacancies was 0.8 eV off; those tests had no larger supercell."}, "notes": ["Charges from +1 to −3 were calculated, in a supercell of 54 atoms whose images lie 12.5 Å apart. There, at one mean-value k-point, away from Γ, VASP relaxed 18 defect structures with PBEsol, and then, with r²SCAN+rVV10, the best at each charge that the defect held. A relaxation stops, often at its first step in the second functional, once it is predicted to gain under 4 meV more in the first or 8 meV in the second, and that gain is counted. One that runs out of steps may have up to 50 meV left. The size correction (after Kumagai and Oba) uses a static permittivity of 12.5.", "At a charge of −1 or above, the vacancy's holes can bond the anions around it in many ways. So further starting structures brought those anions together, or moved one towards the empty site. The most promising new structures, if any, were also relaxed in r²SCAN+rVV10, and count where it finds them clearly lower. A still lower one isn't ruled out."], "caution": "Some of these results are doubtful; see the notes after them.", "values": {"host_band_gap_eV": 1.42, "stable_charges": [1, -3], "further_charges_may_be_stable": true, "transition_levels": [{"charges": "+1/-3", "above_valence_band_eV": 1.03, "below_conduction_band_eV": 0.39}], "formation_energy_with_fermi_level_at_valence_band_top_eV": {"+1": 2.0, "0": 3.12, "-1": 4.38, "-3": 6.1}, "formation_energy_with_fermi_level_in_mid_gap_eV": 2.7, "growth_for_these_energies": {"favours_the_defect": "most", "chemical_potentials_from_elements_at_0_K_eV": {"In": -0.7}, "in_equilibrium_with": ["elemental P"]}, "opposite_growth": {"chemical_potentials_from_elements_at_0_K_eV": {"In": 0.0}, "in_equilibrium_with": ["elemental In"], "adds_to_formation_energy_eV": 0.71}}, "structure": {"cell": {"a": 5.886}, "sites": [["In", "4a", 0, 0, 0], ["P", "4c", 0.25, 0.25, 0.25]], "relaxed_in": "r²SCAN+rVV10", "starting_structure": "a measured one from the Crystallography Open Database"}, "ground_state": {"method": "r²SCAN+rVV10", "program": "our DFT code", "energy_above_hull_meV_per_atom": 0, "magnetic_order": "none"}, "notes_on_the_results": {"notes": ["Aligned by the mean electrostatic potential, HSE06's valence-band top lies 0.23 eV below r²SCAN+rVV10's, and its conduction-band bottom 0.12 eV above r²SCAN+rVV10's, whose gap is 1.06 eV with the supercell's settings. Unless it is said below, a deep level stays put while those edges move, so its depth changes by that edge's shift.", "With r²SCAN+rVV10, VASP also relaxed the states that are stable or nearly so in a larger supercell, of 128 atoms whose images lie 16.6 Å apart, and corrected them likewise. That changed their energies by +0.07 eV at +1, +0.04 eV at 0, +0.19 eV at −1, +0.09 eV at −2 and −0.01 eV at −3. The results include those changes, while the structures, the relaxation that follows a capture and any other state's energy are the first cell's. Counting from the valence-band top, the first cell alone gave (+1/−3) at 1.05 eV.", "The level (+1/−3) takes more than one electron at once, but the energy at a charge of −2 isn't settled, so a negative U isn't shown.", "At a charge of −3, its 4 nearest P (at first 2.55 Å away) move by 0.2 to 0.4 Å inwards. At a charge of +1, one P atom nearby moves 2.6 Å, into the empty site, and then has 3 P at 2.28 Å.", "At a charge of −1 it or the atoms near it can rearrange, but the best such structure that was found seems to miss being stable by 0.33 eV (which isn't settled) where it comes nearest: one P atom nearby moves 2.1 Å, into the empty site, and then has 2 P at 2.29 Å.", "The following capture's numbers are only for information, and aren't settled, since the energy of one of its two charges isn't. At a charge of −3 the defect can capture a hole from the valence-band top, which frees 0.76 eV. The energy that the atoms then give to phonons is uncertain, since before they move the captured carrier may lie partly in a band, so it isn't given, and nor is what follows from it. Any error in HSE06's gap passes into these energies. This capture is at the level (−2/−3), 0.76 eV above the valence-band top and 0.65 eV below the conduction-band bottom. That isn't among the levels above, since the state at a charge of −2 seems to miss being stable by 0.26 eV (which isn't settled) where it comes nearest. In that state, with one unpaired electron and 57% of the atoms' spin on two P, its 4 nearest P (at first 2.55 Å away) move by 0.1 to 0.4 Å inwards.", "This method gives each carrier all of its band edge's move from r²SCAN to HSE06, or none of it, though a carrier may really take a part. Carriers in a wide orbital are given all of it, which raises the calculated state by 0.2 eV at a charge of −2, and may be too much. So the energy at a charge of −2 turns on that, and isn't settled.", "These numbers aren't settled, and are only for information. With the Fermi level at the valence-band top, the formation energy came out at 5.34 eV at a charge of −2.", "The size correction reaches 1.8 eV in the first supercell, so the energy at a charge of −3 is less sure. No charge more positive than +1 was calculated, though one was stable low in the gap for most such vacancies that we took further, so a level may be missing. At a charge of +1 it has in effect become P on In's site beside a vacancy of P. No barrier to that change was calculated, so a plain vacancy may persist, with other levels. Only the nearest neighbours are listed, so longer bonds may be left out.", "The remaining notes are on the crystal's structure and ground state.", "At its size, the gap in r²SCAN+rVV10 is typically 20 to 40% too narrow, by our tests, and can be under half the real one."]}, "run_times": {"this_property": ["Our DFT code, r²SCAN single point, 2 runs (2 atoms): 2 s (6×6×6 k-mesh) and 3 s (9×9×9 k-mesh) on 4 vCPUs (Intel Xeon).", "Our DFT code, r²SCAN single point with band energies, 3 runs (2 atoms): from 4 s (7×7×7 k-mesh, bands at 4 k-points) to 7 s (6×6×6 k-mesh, bands at 45 k-points) on 4 vCPUs, summing to 17 s.", "Our DFT code, HSE06 single point with band energies (2 atoms, 7×7×7 k-mesh, bands at 2 k-points): 11 s on 16 vCPUs (AMD EPYC).", "Our DFT code, r²SCAN DFPT Γ-point phonons, permittivity and Born charges with their ground state (2 atoms, 432 k-points, 2,000-point k-mesh for the density and further k-points of its own for the field's response): 14 s on 4 vCPUs (AMD EPYC).", "pydefect, finite-size charge corrections, 27 runs: 2 to 4 s each on 4 vCPUs, summing to 67 s.", "Its runs, timed or not, include those on the perfect crystal, and any on an element, but not those behind its hull of competing phases."]}}